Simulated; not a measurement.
{"formula": "LaCuSe2", "space_group": "P3m1", "property": "spin–orbit splittings at the band edges", "method": {"name": "r²SCAN with spin–orbit coupling", "program": "dft", "known_error": "In our tests on 11 semiconductors with no atom heavier than tellurium, r²SCAN's split-off energies were typically 5% under the measured ones (in Carrier and Wei, arXiv:cond-mat/0403409), while its gaps are usually too narrow, and its spin splittings have had only one test against measurement (Sakano et al., arXiv:1205.3005)."}, "notes": ["The bands, and so the gap, were made self-consistent with spin–orbit coupling, with no atom moved.", "The remaining notes are on the crystal's structure and ground state.", "r²SCAN+rVV10 puts Cu's and Ag's filled d levels too high, so such a compound's gap is typically 0.6 to 1.1 eV too narrow, and can close."], "structure": {"cell": {"a": 4.229, "c": 6.501}, "sites": [["La", "1a", 0, 0, 0], ["Cu", "1b", "1/3", "2/3", 0.3803], ["Se", "1b", "1/3", "2/3", 0.7518], ["Se", "1c", "2/3", "1/3", 0.2847]], "relaxed_in": "r²SCAN+rVV10", "starting_structure": "a calculated one from the Alexandria database"}, "values": {"r²SCAN_gap_without_the_coupling_eV": 1.57, "r²SCAN_gap_with_the_coupling_eV": 1.52, "valence_top_at": "Γ", "conduction_bottom_at": "L", "valence_split_off_energy_eV": 0.14, "valence_spin_splitting_meV": 0, "valence_spin_splitting_coefficient_α_eV_Å": 0.08, "conduction_spin_splitting_meV": 0, "conduction_spin_splitting_coefficient_α_eV_Å": "under 0.05"}, "ground_state": {"method": "r²SCAN+rVV10", "program": "dft", "energy_above_hull_meV_per_atom": 113, "magnetic_order": "none"}, "notes_on_the_results": {"notes": ["Without the coupling, the valence edge at Γ has three levels within 135 meV. With it, the second pair of levels there lies 39 meV lower than the first, and the third 214 meV lower. That fits one threefold level which the crystal field has split, with a split-off energy of 144 meV, though the levels' orbitals weren't examined.", "Without the coupling, the conduction edge isn't a threefold level that lies clear of the other bands, so it gets no split-off energy.", "Spins at the valence edge: the band's two branches lie within 1 meV of each other. Near Γ they part by 2αk, with a linear coefficient α of 0.08 eV Å along [0 0 1] and next to nothing across it. The two branches carry next to no spin.", "Spins at the conduction edge: the band's two branches lie within 1 meV of each other. Near L they have no splitting that is linear in k, or one with a coefficient under 0.05 eV Å. The fit gives about 0.032, which is too small to be resolved here.", "The remaining notes are on the crystal's structure and ground state.", "The crystal lies 113 meV per atom above another structure of this formula, a measured one (COD 1532579) in space group P2_1/c."]}, "run_times": {"this_property": ["r²SCAN single point, 2 runs (4 atoms): 10 s (144 k-points) and 12 s (450 k-points) on 4 vCPUs (Intel Xeon).", "r²SCAN single point with band energies, 3 runs (4 atoms, 144 k-points): from 10 s (bands at 15 k-points) to 18 s (bands at 103 k-points) on 4 vCPUs (Intel Xeon), summing to 39 s.", "r²SCAN+SOC single point with band energies (4 atoms, 144 k-points, with a search for the band edges over many further k-points): 9 s on 16 vCPUs (Intel Xeon).", "Together these used 6.5 vCPU-minutes."]}}